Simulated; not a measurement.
{"formula": "BaAs2", "space_group": "Pc", "property": "point defect", "of": {"defect": "Si on As's site", "site": ["As", "2a", 0.1051, 0.4885, 0.2394]}, "method": {"name": "r²SCAN+rVV10 supercell at one k-point, searched from several starting structures in PBEsol, corrected for its size, and set against HSE06's band edges", "program": "VASP 6.6.1, with our DFT code for the band edges and the permittivity, and pydefect 0.10.1 for the correction", "known_error": "Twenty-four acceptors' levels were 0.26 eV from measured ones on average, and mostly too deep; formation energies were 0.5 eV off for Schottky and Frenkel pairs, nearly all in halides, and a like calculation of neutral oxygen vacancies was 0.8 eV off."}, "notes": ["Only the nearest neighbours are listed, so longer bonds may be left out."], "caution": "Some of these results are doubtful; see the notes after them.", "structure": {"cell": {"a": 6.58, "b": 12.606, "c": 8.099, "beta": 127.96}, "sites": [["Ba", "2a", 0, 0.0771, 0], ["Ba", "2a", 0.2791, 0.2741, 0.5697], ["Ba", "2a", 0.5516, 0.4163, 0.2027], ["As", "2a", 0.1051, 0.4885, 0.2394], ["As", "2a", 0.4305, 0.0777, 0.9055], ["As", "2a", 0.5727, 0.1083, 0.4622], ["As", "2a", 0.7189, 0.155, 0.2526], ["As", "2a", 0.8529, 0.3439, 1.0026], ["As", "2a", 0.898, 0.3467, 0.7138]], "relaxed_in": "r²SCAN+rVV10", "starting_structure": "a measured one from the Crystallography Open Database"}, "values": {"host_band_gap_eV": 0.82, "stable_charges": [0, -1], "transition_levels": [{"charges": "0/-1", "above_valence_band_eV": 0.03, "below_conduction_band_eV": 0.79, "kind": "shallow acceptor"}], "formation_energy_with_fermi_level_at_valence_band_top_eV": {"+1": 1.74, "0": 1.72, "-1": 1.75}, "formation_energy_with_fermi_level_in_mid_gap_eV": 1.34, "growth_for_these_energies": {"favours_the_defect": "most", "chemical_potentials_from_elements_at_0_K_eV": {"Si": -0.47, "As": -0.22}, "in_equilibrium_with": ["solid Ba₃As₄ (structure by analogy)", "solid Ba₂SiAs₄ from our own calculations"]}}, "ground_state": {"method": "r²SCAN+rVV10", "program": "our DFT code", "energy_above_hull_meV_per_atom": 0, "magnetic_order": "none"}, "notes_on_the_results": {"notes": ["Charges from +3 to −1 were calculated, in a supercell of 54 atoms whose images lie 10.4 Å apart. There, at one mean-value k-point, away from Γ, VASP relaxed 19 defect structures with PBEsol, and then, with r²SCAN+rVV10, the best at each charge that the defect held. A relaxation stops, often at its first step in the second functional, once it is predicted to gain under 4 meV more in the first or 8 meV in the second, and that gain is counted. One that runs out of steps may have up to 50 meV left. The size correction (after Kumagai and Oba) uses a static permittivity of 16 to 22 by axis. Of three sites it is on the one that is lowest at a charge of −1, by 0.12 and 0.29 eV in PBEsol. Its other charges were started only there, and on another site its levels may differ. Of the six sites that As has, only three were calculated.", "Aligned by the mean electrostatic potential, HSE06's valence-band top lies 0.19 eV below r²SCAN+rVV10's, and its conduction-band bottom 0.13 eV above r²SCAN+rVV10's, whose gap is 0.50 eV with the supercell's settings. Unless it is said below, a deep level stays put while those edges move, so its depth changes by that edge's shift.", "The level (0/−1) is shallow: no deeper state of its hole was found by a search that began in PBEsol, and a hydrogen-like model with a calculated band mass of 0.95 free-electron masses binds it by roughly 0.034 eV. No positive state was found to be stable in the gap (though +1 misses by only 0.03 eV).", "At a charge of −1, it has 2 As at 2.34 to 2.37 Å, where As had 2 As at 2.42 Å.", "At a charge of +1 it or the atoms near it can rearrange, but the best such structure that was found misses being stable by 0.03 eV where it comes nearest: it has 3 As at 2.40 to 2.54 Å, where As had 2 As at 2.42 Å, and lies 0.6 Å off the site, and 2 As atoms have moved 1.1 Å off their sites.", "With the Fermi level at the valence-band top, the formation energy is 2.09 eV at a charge of +3 and 1.86 eV at +2. By these runs those charges are never stable, and in a larger cell the defect may not keep them.", "The remaining notes are on the crystal's structure and ground state.", "At its size, the gap in r²SCAN+rVV10 is typically 20 to 40% too narrow, by our tests, and can be under half the real one."]}, "run_times": {"this_property": ["Our DFT code, r²SCAN single point (18 atoms, 18 k-points): 29 s on 4 vCPUs (AMD EPYC).", "Our DFT code, r²SCAN single point (18 atoms, 80 k-points): 26 s on 16 vCPUs (AMD EPYC).", "Our DFT code, r²SCAN single point with band energies, 2 runs (18 atoms, 48 k-points): 47 s (bands at 21 k-points) and 56 s (bands at 108 k-points) on 16 vCPUs (AMD EPYC).", "Our DFT code, r²SCAN single point with band energies (18 atoms, 40 k-points, bands at 4 k-points): 43 s on 4 vCPUs (AMD EPYC).", "Our DFT code, HSE06 single point with band energies (18 atoms, 32 k-points, bands at 5 k-points): 5.3 min on 32 vCPUs (AMD EPYC).", "Our DFT code, r²SCAN DFPT Γ-point phonons, permittivity and Born charges with their ground state (18 atoms, 80 k-points, 196-point k-mesh for the density and further k-points of its own for the field's response): 11 min on 16 vCPUs (AMD EPYC).", "pydefect, finite-size charge corrections, 20 runs: 2 to 3 s each on 4 vCPUs (AMD EPYC), summing to 49 s.", "Its runs, timed or not, include those on the perfect crystal, and any on an element, but not those behind its hull of competing phases."]}}